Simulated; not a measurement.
{"formula": "TlLaMgBr6", "space_group": "P-31c", "property": "relaxed structure and formation energy", "method": {"name": "r²SCAN+rVV10", "program": "our DFT code"}, "notes": ["A learned potential took the relaxation's first steps, and DFT finished it. No distortion of lower symmetry was looked for, except any that an order of spins or orbitals brings, so the crystal may be unstable against one.", "The values with spin–orbit coupling rest on a further run, with no atom moved. All the others leave it out. In our tests on six compounds, our DFT code and VASP differed by 0.01 eV per atom on average in the coupling's effect on the formation energy.", "The hull is built from a list of measured and predicted phases of these elements, in the same method. Most of those were relaxed by a learned potential and then loosely by DFT, which in a few left the potential's cell as it was.", "Without spin–orbit coupling, which lowers free atoms of Tl, Pb, Bi and Po, the cohesive energy is too high.", "Our list of phases has no other structure of this formula, so none was compared.", "Without spin–orbit coupling, the gap in r²SCAN+rVV10 of a halide of Tl or Pb is typically about 10% too narrow.", "With spin–orbit coupling a gap in r²SCAN+rVV10 is usually too narrow, so it needn't be nearer the real one than the gap without."], "values": {"formation_energy_eV_per_atom": -1.736, "energy_above_hull_meV_per_atom": 81, "cohesive_energy_eV_per_atom": 3.66, "band_gap_eV": 3.66, "gap_is_direct": true, "least_direct_gap_eV": 3.66, "density_g_per_cm3": 4.45, "volume_Å3_per_atom": 35.15, "magnetic_order": "none", "formation_energy_with_spin_orbit_eV_per_atom": -1.714, "band_gap_with_spin_orbit_eV": 3.54, "least_direct_gap_with_spin_orbit_eV": 3.54, "dimensions_of_bonding": 3, "is_polar": false, "nearest_neighbours_Å": {"Mg–Br": 2.69, "La–Br": 2.94, "Tl–Br": 3.27}, "neighbours": {"Tl": "6 Br at 3.27 Å [TlBr₆ octahedron]", "La": "6 Br at 2.94 Å [LaBr₆ octahedron, angles 78 to 96°]", "Mg": "6 Br at 2.69 Å [MgBr₆ octahedron, angles 87 to 96°]", "Br": "1 Mg at 2.69 Å, 1 La at 2.94 Å and 1 Tl at 3.27 Å"}, "lowest_mixture_of_other_formulas": [{"formula": "Tl2LaBr5", "space_group": "Pnma", "share_of_atoms": 0.444, "formation_energy_eV_per_atom": -1.655, "structure_is_from": "Alexandria"}, {"formula": "MgBr2", "space_group": "P-3m1", "share_of_atoms": 0.333, "formation_energy_eV_per_atom": -1.71, "structure_is_from": "the Materials Project"}, {"formula": "LaBr3", "space_group": "P6_3/m", "share_of_atoms": 0.222, "formation_energy_eV_per_atom": -2.301, "structure_is_from": "the Materials Project"}], "energy_above_that_mixture_meV_per_atom": 81}, "structure": {"cell": {"a": 7.318, "c": 13.644}, "sites": [["Tl", "2b", 0, 0, 0], ["La", "2c", "1/3", "2/3", 0.25], ["Mg", "2d", "2/3", "1/3", 0.25], ["Br", "12i", 0.0269, 0.3836, 0.6331]], "relaxed_in": "r²SCAN+rVV10", "before_relaxation": {"source": "a calculated one from the Alexandria database", "space_group": "P-31c", "cell": {"a": 7.385, "c": 14.397}, "sites": [["Tl", "2b", 0, 0, 0], ["La", "2c", "1/3", "2/3", 0.25], ["Mg", "2d", "2/3", "1/3", 0.25], ["Br", "12i", 0.0248, 0.3811, 0.6389]]}}, "notes_on_the_results": {"notes": ["Through its 6 Br, Tl shares corners with 6 La and 6 Mg. Through its 6 Br, La shares edges with 3 Mg, and corners with 6 Tl. Through its 6 Br, Mg shares edges with 3 La, and corners with 6 Tl.", "The formation energy is relative to hcp Tl, double hcp La, hcp Mg and solid Br₂.", "No moments survive from a start with parallel spins.", "The band gap is direct, at Γ."], "on_the_method": {"known_error": "On compounds with a large volume per atom in our tests, it missed measured formation enthalpies by 0.06 eV per atom and volumes by 1.7% on average. Its competing phases and elements may have used any of our builds. Put on one zero, their energies agreed within 0.13 meV per atom in nine of ten, but about one magnetic run in fifty ended in another state."}}, "run_times": {"relaxation_and_ground_state": ["The learned potential PET-MAD, first guess at the structure, which DFT may not use (18 atoms): 16 s on 4 vCPUs (AMD EPYC).", "Our DFT code, r²SCAN+rVV10 single point, 2 runs (18 atoms): 12 s (12 k-points) and 31 s (18 k-points, spin-polarised) on 4 vCPUs (Intel Xeon).", "Our DFT code, r²SCAN+rVV10 relaxation, 2 runs (18 atoms): 6 s (75 k-points, 2 steps) and 8 s (18 k-points, 7 steps) on 16 vCPUs (AMD EPYC).", "Our DFT code, r²SCAN+rVV10 single point with band energies, 2 runs (18 atoms, 32 k-points): 10 s (bands at 9 k-points) and 17 s (bands at 28 k-points) on 16 vCPUs (Intel Xeon).", "Our DFT code, r²SCAN+rVV10+SOC single point with band energies, 2 runs (18 atoms, 12 k-points): 19 s (bands at 9 k-points) and 23 s (with a search for the band edges over many further k-points) on 16 vCPUs (Intel Xeon).", "Together these used 26 vCPU-minutes."]}}